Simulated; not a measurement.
{"formula": "Li2Sr4Si4ON8", "space_group": "P4/mnc", "property": "spin–orbit splittings at the band edges", "method": {"name": "r²SCAN with spin–orbit coupling", "program": "dft", "known_error": "In our tests on 11 semiconductors with no atom heavier than tellurium, r²SCAN's split-off energies were typically 5% under the measured ones (in Carrier and Wei, arXiv:cond-mat/0403409), while its gaps are usually too narrow, and its spin splittings have had only one test against measurement (Sakano et al., arXiv:1205.3005)."}, "notes": ["The bands, and so the gap, were made self-consistent with spin–orbit coupling, with no atom moved.", "The crystal has an inversion, which with time reversal keeps every level twofold, so no band's spins are split.", "The remaining notes are on the crystal's structure and ground state.", "The gap in r²SCAN is typically 20 to 30% too narrow, by our tests."], "structure": {"cell": {"a": 9.322, "c": 5.567}, "sites": [["Li", "4e", 0, 0, 0.3171], ["Sr", "8h", 0.0551, 0.2654, 0], ["Si", "8h", 0.2697, 0.6207, 0], ["O", "2a", 0, 0, 0], ["N", "8g", 0.1751, 0.6751, 0.25], ["N", "8h", 0.296, 0.4377, 0]], "relaxed_in": "r²SCAN", "starting_structure": "a calculated one from the Open Quantum Materials Database"}, "values": {"r²SCAN_gap_without_the_coupling_eV": 2.87, "r²SCAN_gap_with_the_coupling_eV": 2.87, "valence_top_at": "Γ", "conduction_bottom_at": "Γ", "valence_spin_splitting_meV": 0, "valence_spin_splitting_coefficient_α_eV_Å": 0, "conduction_spin_splitting_meV": 0, "conduction_spin_splitting_coefficient_α_eV_Å": 0}, "ground_state": {"method": "r²SCAN", "program": "dft", "energy_above_hull_meV_per_atom": 0, "magnetic_order": "none"}, "notes_on_the_results": {"notes": ["Without the coupling, neither edge is a threefold level that lies clear of the other bands, so no split-off energy is given."]}, "run_times": {"this_property": ["r²SCAN+SOC single point with band energies (38 atoms, 24 k-points, with a search for the band edges over many further k-points): 56 s on 16 vCPUs (Intel Xeon)."]}}